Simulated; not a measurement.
{"formula": "Y2IrAg", "space_group": "P4/mmm", "property": "orbital make-up of the electronic states", "method": {"name": "r²SCAN, with Löwdin's projections of the states", "program": "our DFT code", "known_error": "In our tests on 61 crystals, our DFT code and VASP agreed within 0.05 eV on a centre and 1 point on a share nine times in ten, but another choice of orbitals often changes a share by 10 to 60% of itself, and typically moves a centre by 0.1 eV, or by 0.3 for an early metal's d and 0.7 for a metal's p."}, "notes": ["Our DFT code projects the states on free atoms' orbitals, made orthogonal by Löwdin's method, and our own script averages over energy, so counts and shares are approximate.", "A shell's centre is the mean energy of the middle 80% of its filled states, over all its element's atoms, and its marks are the means around their 10% and 90% points. Its count includes its share of the bonds, so a formally empty shell has one too.", "Energies are from the Fermi level, and states are counted down to −12 eV, or −17 for Y 4d. A shell may have gaps between its marks, so its centre is a mean and needn't be a level. Weight in a distant band can pull a mark far out, and the centre too.", "Densities of states are of both spins, and are converged to about 5%, except beside narrow peaks and in dips. Those at the Fermi level are averaged over about 0.1 eV, so beside a steep edge they take in its tail.", "The rest of the states lies in shells that aren't named, such as most elements' outer s, or in no orbital, as between the atoms. Most metals' empty p shells aren't projected on, so their neighbours' counts and shares take in part of that weight.", "The d shell of Y is wide enough to take in part of the neighbours' states, so its weight in the filled states and at the Fermi level can be too high.", "These states are calculated without spin–orbit coupling, which would split Ir 5d."], "caution": "The crystal's structure or ground state is in some doubt; see the notes after the results.", "values": {"filled_shells": {"Y 4d": {"electrons_per_atom": 2.1, "centre_eV": -2.5, "lower_mark_eV": -4.9, "upper_mark_eV": -0.4}, "Ir 5d": {"electrons_per_atom": 8.1, "centre_eV": -2.62, "lower_mark_eV": -3.6, "upper_mark_eV": -1.4}, "Ag 4d": {"electrons_per_atom": 9.7, "centre_eV": -5.27, "lower_mark_eV": -5.6, "upper_mark_eV": -4.6}}, "states_at_the_fermi_level_per_eV_per_atom": 0.59, "mean_states_per_eV_per_atom_in_ranges_from_the_fermi_level": {"−1.5 to 0 eV": 0.44, "−0.3 to 0 eV": 0.71, "0 to 0.3 eV": 0.61, "0 to 1.5 eV": 0.68}, "shares_at_the_fermi_level_percent": {"Y 4d": 50, "Ir 5d": 23, "Ag 4d": 2, "the rest": 25}, "states_at_the_fermi_level_per_eV_per_atom_of_its_element": {"Y 4d": 0.59, "Ir 5d": 0.54, "Ag 4d": 0.057}}, "structure": {"cell": {"a": 3.484, "c": 7.214}, "sites": [["Y", "2g", 0, 0, 0.2289], ["Ir", "1c", 0.5, 0.5, 0], ["Ag", "1d", 0.5, 0.5, 0.5]], "relaxed_in": "r²SCAN", "starting_structure": "a calculated one from the Open Quantum Materials Database"}, "ground_state": {"method": "r²SCAN", "program": "our DFT code", "energy_above_hull_meV_per_atom": 22, "magnetic_order": "none"}, "notes_on_the_results": {"notes": ["Within 1.5 eV of the Fermi level the density of states, per eV and atom and averaged over about 0.1 eV, is highest (0.90) at the upper end of that range. Within 1.5 eV of the Fermi level it is lowest (0.22) at −0.85 eV.", "The remaining notes are on the crystal's structure and ground state.", "Another structure of this formula, one from the Materials Project in space group Fm-3m, lies 7 meV per atom below the crystal."]}, "run_times": {"this_property": ["Our DFT code, r²SCAN single point with density of states (4 atoms, 500 k-points, 3,249-point k-mesh for the density of states): 26 s on 4 vCPUs (AMD EPYC)."]}}